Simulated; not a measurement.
{"conductor": "Al3Zr (D023)", "grain_boundary": "asymmetric 67° boundary (0 1 -3)/(-3 -2 3)", "series": ["Asymmetric high-angle grain boundaries in Al3Zr (D023)"], "method_of_the_energies": "Plane-wave PAW DFT in our DFT code, at 0 K, without vibrations or spin–orbit coupling. The periodic cell has 224 atoms, and two boundaries about 16 Å apart, which an inversion makes alike. r²SCAN relaxed its atoms (to 0.015 eV/Å, on a coarser mesh, and without the program's test for saddles) and its third vector. The energies are single points on a mesh of 16 k-points in the whole zone, in a single layer along the normal, with a Gaussian smearing of 0.15 eV extrapolated to none, and with the search for lower electronic states on. Those in PBEsol and RPBE are on r²SCAN's structures, scaled evenly to each method's own bulk volume. The plane waves fade out smoothly around 450 eV in r²SCAN, 450 eV in PBEsol and 450 eV in RPBE. The boundary's energy is the excess over the perfect crystal, strained as each grain is, on the same k-points in the plane, so that much of their error cancels.", "method_of_the_resistance": "Landauer transmission at zero bias between two semi-infinite perfect crystals, from plane-wave PAW DFT in our DFT code, in r²SCAN, PBEsol and LAK (the meta-GGA of Lebeda, Aschebrock and Kümmel), all on one structure. The junction's potential comes from a slab of 335 atoms, with about 15 Å or more of each crystal, k-points that span 38 Å or more, a Gaussian smearing of 0.1 eV and no search for lower electronic states. Each crystal's potential comes from a bulk run of its own. The plane waves fade out smoothly around 300 eV in r²SCAN, 300 eV in PBEsol and 570 eV in LAK. The conductance per area, G, is averaged over the electrons' energies at 300 K, with the atoms at rest, and is summed over 42 inequivalent k-points in r²SCAN, on a fixed mesh of 10×8. With G₁ and G₂ the perfect crystals' ballistic conductances, the specific resistance is 1/G − (1/G₁ + 1/G₂)/2, a formula that takes the arriving electrons' directions to be randomised. 1 fΩ m² is 10⁻¹⁵ Ω m². The junction is one boundary of the periodic cell, cut midway to the next on each side, and not relaxed again. The program's second, refined self-consistent run was left out.", "structure_found_by": "Learned potentials only proposed the structures. 4 independent searches, and one more from their best, made 16,428 trials on the learned NEP89 and PET-MAD-XS, many with annealing, that varied the grains' slide and the boundary's number of atoms, and exchanged unlike atoms, at the crystal's own composition. The learned PET-MAD ranked the best, and another learned potential annealed the lowest again. r²SCAN relaxed 14 candidates, and this is the lowest that ended soundly, as the relaxation's mesh ranked them. No larger repeat was tried, and the search kept the boundary to a layer about 10 Å thick.", "tests": "These tests began from our usual meshes, which have a single layer of k-points along the normal. We tested one randomly drawn high-angle boundary in each of nine conductors, in r²SCAN. Grains about 1.7 times as thick changed the energy by at most 3%. Outside MoSi2, they changed the resistance by 4% in Cu and by under 2% in the rest. In six, 18 Å of each crystal in place of 11, and a finer sum over k-points, each changed the resistance by under 1%. MoSi2's changed by 7% with a longer slab and by 2% with a finer sum. Searches twice as long, from other seeds, changed the energy by at most 1.9% for eight boundaries in elemental metals and eight in compounds, but two of their resistances by 5 and 9%. For one boundary each in CoAl, RhAl, IrAl, NiSi and NiSi2, 22 Å of each crystal in place of 15 changed the resistance by at most 0.4%, though a crystal's potential had strayed by up to 0.5 eV. On 15 ordered grain boundaries in 11 conductors, 25 Å of each crystal in the slab changed the resistance by at most 0.5%. As a second code, SIESTA with TBtrans repeated 21 of our smaller general boundaries and faults in PBEsol, on the same structures and by the same formula. Of those, 9 had guests, and all were drawn at random. Our DFT code's whole resistance differed from SIESTA's by a median 0.9%, and by at most 19%.", "lab_check": "We found no usable measurement of the resistance of a boundary or fault in such a compound. On elemental metals' clean boundaries this method missed its lab check, as in earlier studies, since real polycrystals resisted up to several times as much. These energies haven't been compared with measurements.", "geometry": {"chosen": "At random, from the boundaries with unlike planes on the two sides that fit a small periodic cell, are turned by over 15° and lie over 10° from a symmetric one. It stands for a general boundary, but isn't a draw from a real film's.", "lower grain": {"plane": "(0 1 -3)", "along_x": "[1 -3 -1]"}, "upper grain": {"plane": "(-3 -2 3)", "along_x": "[1 -3 -1]"}, "disorientation_deg": 67, "that_smallest_equivalent_rotation's_axis_from_the_boundary's_normal_deg": 58, "largest_strain_of_either_grain_in_the_plane_percent": 0.54, "r²SCAN_lattice_constants_A": [4.002, 4.002, 17.224]}, "doubts": ["Some of these results are doubtful; see the notes after them."], "energy_J_m2": {"r²SCAN": 1.2, "PBEsol": 1.21, "RPBE": 1.08}, "resistance": {"r²SCAN": {"specific_resistance_fOhm_m2": 2.73, "conductance_per_fOhm_m2": 0.1949, "perfect_crystal's_ballistic_conductance_per_fOhm_m2": {"lower grain": 0.402, "upper grain": 0.431}, "percent_of_channels_reflected": {"lower grain": 51.5, "upper grain": 54.8}, "percent_that_must_reflect_for_want_of_a_channel_at_the_same_wavevector_of_this_cell": {"lower grain": 5.0, "upper grain": 11.0}, "change_in_the_resistance_on_every_other_k_point_percent": 1.0}, "PBEsol": {"specific_resistance_fOhm_m2": 2.68, "conductance_per_fOhm_m2": 0.1975, "perfect_crystal's_ballistic_conductance_per_fOhm_m2": {"lower grain": 0.405, "upper grain": 0.434}, "percent_of_channels_reflected": {"lower grain": 51.3, "upper grain": 54.5}, "percent_that_must_reflect_for_want_of_a_channel_at_the_same_wavevector_of_this_cell": {"lower grain": 5.0, "upper grain": 11.0}, "change_in_the_resistance_on_every_other_k_point_percent": 1.2}, "LAK": {"specific_resistance_fOhm_m2": 2.76, "conductance_per_fOhm_m2": 0.1938, "perfect_crystal's_ballistic_conductance_per_fOhm_m2": {"lower grain": 0.402, "upper grain": 0.431}, "percent_of_channels_reflected": {"lower grain": 51.8, "upper grain": 55.0}, "percent_that_must_reflect_for_want_of_a_channel_at_the_same_wavevector_of_this_cell": {"lower grain": 5.0, "upper grain": 11.0}, "change_in_the_resistance_on_every_other_k_point_percent": 0.8}}, "its_range_across_methods_as_percent_of_their_mean": 2.9, "resistivity_that_one_such_boundary_across_a_line_every_10_nm_would_add_uOhm_cm": {"r²SCAN": 27.3, "PBEsol": 26.8, "LAK": 27.6}, "resistance_over_that_of_a_wall_that_scatters_every_electron_at_random": {"r²SCAN": 1.1, "PBEsol": 1.1, "LAK": 1.1}, "copper_by_the_same_methods": {"of": "the mean of six asymmetric high-angle grain boundaries", "specific_resistance_fOhm_m2": {"r²SCAN": 0.185, "PBEsol": 0.184, "LAK": 0.19}, "this_one's_over_that": {"r²SCAN": 15, "PBEsol": 15, "LAK": 15}}, "another_form_of_this_boundary": {"about": "In r²SCAN, the next form, as the relaxation's mesh ranked them.", "energy_J_m2": 1.22, "specific_resistance_fOhm_m2": 2.51}, "the_boundary": {"about": "In r²SCAN, against the perfect crystal with as many atoms. An atom is disturbed if its dozen or so nearest neighbours lie, as a root mean square, over 0.28 Å from their places on either side, where one of the wrong element counts as missing.", "repeat's_area_A2": 126.3, "excess_volume_A3_per_A2": 0.35, "disturbed_atoms_per_nm2": 30.9, "thickness_of_their_layer_A": 6.8, "change_in_pairs_within_3.51_A_per_nm2": {"Al–Al": -11.9, "Al–Zr": -5.5, "Zr–Zr": 0.8}, "shortest_distances_A": {"Al–Al": {"here": 2.45, "in_the_bulk": 2.83}, "Al–Zr": {"here": 2.73, "in_the_bulk": 2.83}, "Zr–Zr": {"here": 3.1, "in_the_bulk": 4.0}}, "roomiest_hole's_distance_to_its_atoms_A": {"here": 2.35, "in_the_bulk": 2.02}}, "structure": {"repeat_in_the_plane_A": [[10.6865, 0.0, 0.0], [-2.3464, 11.8176, 0.0]], "lower_crystal": {"fills_the_heights_below_A": -0.236, "vectors_A": [[0.7821, -3.9392, 0.0], [9.9044, 3.9392, 0.0], [-2.2425, -0.431, 3.2808]], "atoms_A": [["Zr", 4.428, 1.87, -2.808], ["Zr", -6.145, -0.146, -10.315], ["Al", 6.465, 0.216, -1.64], ["Al", 4.952, 1.97, 0.0], ["Al", 2.999, -0.445, -4.101], ["Al", 1.486, 1.307, -2.461], ["Al", 0.882, 1.196, -5.326], ["Al", -2.598, 0.528, -7.797]]}, "atoms_between_A": [["Al", 3.387, 9.851, -0.006], ["Al", 4.17, 5.909, 0.0], ["Al", 4.953, 1.967, 0.006], ["Zr", 0.611, 9.312, 0.449], ["Zr", 1.402, 5.37, 0.479], ["Zr", 2.182, 1.447, 0.483], ["Al", 8.366, 8.746, 0.806], ["Al", 9.937, 0.876, 0.83], ["Al", 9.153, 4.824, 0.834], ["Al", 7.081, 0.326, 1.221], ["Al", 5.523, 8.211, 1.233], ["Al", 6.319, 4.29, 1.247], ["Al", 2.653, 7.652, 1.612], ["Al", 1.858, 11.606, 1.64], ["Al", 3.437, 3.728, 1.644], ["Al", -1.0, 11.057, 2.033], ["Al", -0.205, 7.102, 2.056], ["Al", 0.598, 3.178, 2.093], ["Al", 6.855, 10.508, 2.447], ["Al", 8.44, 2.635, 2.484], ["Al", 7.636, 6.58, 2.49], ["Zr", 3.893, 9.945, 2.779], ["Zr", 5.471, 2.079, 2.783], ["Zr", 4.697, 6.01, 2.815], ["Al", 1.108, 9.402, 3.214], ["Al", 1.916, 5.459, 3.327], ["Al", 2.707, 1.566, 3.333], ["Zr", -1.646, 8.881, 3.738], ["Zr", -0.047, 0.995, 3.792], ["Zr", -0.847, 4.942, 3.814], ["Al", 7.728, 0.434, 4.04], ["Al", 6.925, 4.395, 4.111], ["Al", 6.083, 8.346, 4.123], ["Al", 3.199, 7.759, 4.415], ["Al", 3.986, 3.828, 4.481], ["Al", 2.497, 11.735, 4.519], ["Al", -0.342, 11.206, 4.887], ["Al", 0.362, 7.212, 4.96], ["Al", 1.211, 3.286, 5.048], ["Al", 7.37, 10.58, 5.301], ["Al", 9.163, 2.715, 5.429], ["Al", 8.198, 6.684, 5.468], ["Al", 6.268, 2.191, 5.489], ["Al", 5.42, 6.158, 5.648], ["Al", 4.56, 10.221, 5.683], ["Zr", 1.627, 9.495, 5.919], ["Zr", 2.484, 5.672, 6.19], ["Zr", 3.284, 1.618, 6.237], ["Al", -1.235, 9.143, 6.424], ["Al", -0.337, 5.047, 6.646], ["Al", 0.508, 0.862, 6.766], ["Zr", 8.356, 0.556, 6.956], ["Al", 3.776, 8.112, 7.048], ["Al", 4.646, 3.903, 7.126], ["Zr", 7.652, 4.274, 7.161], ["Zr", 6.691, 8.522, 7.339], ["Al", 0.172, 10.966, 7.829], ["Al", 1.668, 3.638, 7.887], ["Al", 5.993, 1.792, 7.959], ["Al", 5.052, 6.171, 8.266], ["Zr", 3.078, 10.795, 8.33], ["Al", 9.872, 2.413, 8.443], ["Al", 1.491, 8.321, 8.656], ["Al", -1.405, 8.38, 8.742], ["Al", 7.695, 6.316, 9.078], ["Al", 5.764, 10.734, 9.148], ["Al", 2.013, 1.431, 9.162], ["Zr", -0.013, 5.953, 9.378], ["Al", 6.048, 3.919, 9.595], ["Zr", -2.187, 11.087, 9.622], ["Al", 4.348, 8.54, 9.623], ["Al", 2.8, 6.117, 9.904], ["Al", 8.712, 4.095, 10.113], ["Al", 4.629, 1.414, 10.12], ["Al", 7.078, 8.664, 10.336], ["Zr", 7.647, 1.5, 10.379], ["Al", 0.823, 10.908, 10.467], ["Al", 1.303, 3.833, 10.627], ["Zr", 5.502, 6.34, 11.037], ["Al", 3.72, 10.995, 11.101], ["Al", -0.63, 8.654, 11.146], ["Al", -0.281, 1.6, 11.178], ["Al", 4.013, 3.939, 11.366], ["Zr", 2.272, 8.584, 11.593], ["Al", 8.493, 6.36, 11.64], ["Al", 6.554, 11.089, 11.759], ["Zr", 2.485, 1.646, 11.994], ["Al", 0.688, 6.301, 12.138], ["Al", 6.931, 3.958, 12.2], ["Al", 5.018, 8.734, 12.369], ["Al", -1.322, 11.103, 12.442], ["Al", 5.462, 1.642, 12.68], ["Zr", -0.767, 3.949, 12.722], ["Al", 3.487, 6.369, 12.895], ["Zr", 7.793, 8.827, 13.088], ["Al", 1.59, 11.111, 13.154], ["Al", 8.307, 1.683, 13.262], ["Al", 1.992, 4.023, 13.448], ["Al", 6.383, 6.421, 13.655], ["Al", 0.078, 8.791, 13.751], ["Zr", 4.542, 11.101, 13.837], ["Al", 0.459, 1.714, 13.985], ["Zr", 4.762, 4.145, 14.174], ["Al", 9.246, 6.455, 14.284], ["Al", 2.912, 8.833, 14.387], ["Al", 7.298, 11.212, 14.542], ["Al", 3.348, 1.742, 14.684], ["Al", 7.723, 4.122, 14.839], ["Zr", 1.49, 6.425, 14.895], ["Al", 5.79, 8.882, 15.106], ["Zr", -0.619, 11.304, 15.238], ["Al", 6.207, 1.791, 15.374], ["Al", -0.119, 4.158, 15.484], ["Al", 4.265, 6.535, 15.636]], "upper_crystal": {"fills_the_heights_above_A": 15.703, "vectors_A": [[-10.6865, 0.0, 0.0], [2.3464, -11.8176, 0.0], [-3.0355, -4.6651, 1.0901]], "atoms_A": [["Zr", 3.763, 8.924, 17.113], ["Zr", -6.763, 16.274, 19.608], ["Al", 5.783, 8.868, 15.09], ["Al", 4.265, 6.535, 15.636], ["Al", 2.333, 11.278, 15.909], ["Al", 0.815, 8.945, 16.453], ["Al", 0.233, 11.387, 17.95], ["Al", -3.233, 13.811, 18.771]]}}, "notes_on_the_results": {"doubts": ["In r²SCAN another form, within 0.01 J/m² of this one, resists 8% less."]}, "run_times": ["r²SCAN relaxation of the bulk, in our DFT code (8 atoms): 280 s on 16 vCPUs (Intel Xeon).", "r²SCAN relaxation of the two strained crystals, in our DFT code (8 atoms): 59 s on one H100.", "search for the boundary's low forms, on the learned potentials NEP89, PET-MAD-XS and PET-MAD, 5 runs: 5,459 to 5,545 s each on 32 vCPUs (AMD EPYC).", "anneals by molecular dynamics, and relaxations with a learned potential, and not DFT, 3 runs (216 to 232 atoms): 577 to 589 s each on one shared H100.", "r²SCAN relaxation of a form of the boundary, in our DFT code, 14 runs (216 to 232 atoms): 12 to 23 s each on one H100.", "r²SCAN single points of the grains' perfect crystals, in our DFT code, 2 runs (8 atoms): 9 to 29 s each on one H100.", "r²SCAN single point of the bicrystal, in our DFT code, 2 runs (224 atoms): 38 to 41 s each on one H100.", "PBEsol relaxation of the bulk, in our DFT code (8 atoms): 26 s on one H100.", "PBEsol single point of the bicrystal, in our DFT code (224 atoms): 24 s on one H100.", "PBEsol single points of the grains' perfect crystals, in our DFT code (8 atoms): 12 s on one H100.", "RPBE relaxation of the bulk, in our DFT code (8 atoms): 16 s on one H100.", "RPBE single point of the bicrystal, in our DFT code (224 atoms): 24 s on one H100.", "RPBE single points of the grains' perfect crystals, in our DFT code (8 atoms): 11 s on one H100.", "r²SCAN transmission in our DFT code, 2 runs (335 atoms): 104 to 137 s each on one H100.", "PBEsol transmission in our DFT code (335 atoms): 108 s on one H100.", "LAK transmission in our DFT code (335 atoms): 288 s on one H100."]}